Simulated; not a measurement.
{"formula": "W3MoTe2Se6", "space_group": "P3m1", "property": "band gap under pressure", "method": {"name": "r²SCAN+rVV10, from cells of slightly less and more volume with the shape and atoms relaxed, at 0 K", "program": "dft", "known_error": "In our tests of r²SCAN on nine mostly stiff crystals without moments, the gap's dE/d ln V was on average 1.0 eV from the measured one and its dE/dP 7 meV per GPa, though a soft crystal's error per GPa can be many times that."}, "notes": ["Its molecules, chains or layers are only weakly bound to one another, so the modulus, and any slope per GPa, is rough.", "The slopes leave out spin–orbit coupling, which can change them.", "The remaining notes are on the crystal's structure and ground state.", "Without spin–orbit coupling, a narrow gap in r²SCAN+rVV10 of a compound of Sb, Te, Hg or Tl can be too wide as well as too narrow.", "With spin–orbit coupling a gap in r²SCAN+rVV10 is usually too narrow, so it needn't be nearer the real one than the gap without."], "caution": "The crystal's structure or ground state is in some doubt; see the notes after the results.", "values": {"gap_slope_with_pressure_meV_per_GPa": 58.9, "gap_slope_with_log_volume_eV": -2.26, "least_direct_gap_slope_with_log_volume_eV": -2.26, "hydrostatic_bulk_modulus_GPa": 38.3}, "structure": {"cell": {"a": 3.357, "c": 26.826}, "sites": [["W", "1a", 0, 0, 0], ["W", "1a", 0, 0, 0.4993], ["W", "1b", "1/3", "2/3", 0.7425], ["Mo", "1b", "1/3", "2/3", 0.2566], ["Te", "1b", "1/3", "2/3", 0.0699], ["Te", "1b", "1/3", "2/3", 0.9301], ["Se", "1a", 0, 0, 0.1954], ["Se", "1a", 0, 0, 0.3177], ["Se", "1a", 0, 0, 0.6812], ["Se", "1a", 0, 0, 0.8039], ["Se", "1b", "1/3", "2/3", 0.438], ["Se", "1b", "1/3", "2/3", 0.5607]], "relaxed_in": "r²SCAN+rVV10", "starting_structure": "a calculated one from the Alexandria database"}, "ground_state": {"method": "r²SCAN+rVV10", "program": "dft", "energy_above_hull_meV_per_atom": 45, "band_gap_eV": 0.63, "band_gap_with_spin_orbit_eV": 0.41, "magnetic_order": "none"}, "notes_on_the_results": {"notes": ["With 2% less and more volume (steps of 0.02 in ln V), and the shape and atoms relaxed, the pressure changes by +0.86 and −0.68 GPa, which is a bulk modulus of 38.3 GPa. Each 1% of volume changes a by 0.14% and c by 0.73%.", "The r²SCAN+rVV10 gap changes by +45 meV when squeezed and by −45 meV when stretched, so dE/d ln V is −2.26 eV and dE/dP is 58.9 meV per GPa.", "The gap stays direct, so the least direct gap has nearly the same slope.", "The remaining notes are on the crystal's structure and ground state.", "Another structure of this formula, one from the Materials Project in space group P-6m2, lies 20 meV per atom below the crystal."]}, "run_times": {"this_property": ["r²SCAN+rVV10 relaxation in a fixed cell, 7 runs (12 atoms, 225 k-points): from 7 s (1 step) to 29 s (3 steps) on 16 vCPUs, summing to 2.0 min.", "r²SCAN+rVV10 single point with band energies, 3 runs (12 atoms, 144 k-points, bands at 27 k-points): 9 to 23 s each on 16 vCPUs, summing to 45 s.", "Together these used 45 vCPU-minutes."]}}